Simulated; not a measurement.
{"property": "XPS core-level shifts at a defect", "host": "monoclinic ZrO₂", "formula": "ZrO2", "space_group": "P2_1/c", "defect": "F on a site of O next to Ti on a site of Zr", "symbol": "F_O–Ti_Zr(+1)", "charge": 1, "series": ["Core-level shifts of F in monoclinic ZrO₂", "Core-level shifts of Ti in monoclinic ZrO₂", "Core-level shifts of the host's atoms around a guest on a site of O next to Ti on a site of Zr in monoclinic ZrO₂"], "method": "Every value is calculated by DFT, and not measured, in the plane-wave PAW program VASP 6.6.1. The cell has 144 sites, on a lattice from r²SCAN in our DFT code, with one mean-value k-point, a cutoff of 410 eV and the PAW files F, O, Ti_sv and Zr_sv. The start is the lowest state of this charge in an earlier search of many sites, shapes and spins, in r²SCAN and HSE06. Its relaxation is in the meta-GGA r²SCAN, as a closed shell. That state's bonds, charges and core levels are used to choose at most three atoms, within 5.5 Å of the defect. On that structure, r²SCAN, the screened hybrid HSE06 and the GGA PBEsol give each one's binding energy as the difference of two total energies (ΔSCF), without and with a whole core hole. Its electron leaves the cell, the valence electrons relax, and the atoms and the other core electrons are held. The hole has no spin, and there is no spin–orbit coupling. Such an energy holds a constant of the PAW file, so only its shift is given, from a reference in the same supercell. Our own code aligns each cell with the perfect one by its far atoms' core levels, and takes out the potential of a charged defect's images, as Kumagai and Oba's point charges (Phys. Rev. B 89, 195205) in the crystal's calculated static permittivity. Bader charges are from critic2, with the smooth valence density summed in the whole density's basins, so they can differ from all-electron ones. The warm-ups start from neutral atoms' density, which in a charged cell draws a harmless warning from VASP's mixer (BRMIX).", "definitions": "A positive shift is to a higher binding energy. It's that between two peaks of one sample, with one Fermi level, in the limit of few defects. A defect that moves the Fermi level also moves all the peaks together, which isn't counted. A charged defect's own potential is counted, with no screening by free carriers or by a nearby defect of the other sign. The initial-state part is from the Kohn–Sham core level in the ground state, and the screening part is the rest, which is negative where the electrons screen the hole better than at the reference. The final state is the one that an SCF with a closed shell reached, and there are no satellites, widths or intensities. Few atoms lie beside a dilute defect, so a shift doesn't show that its peak could be seen. A small v is a vacancy.", "lab_check": "This method missed its lab check, whose mark was a mean miss of 25%. On 36 shifts of a host's atom with one or two known bonds changed, r²SCAN's mean miss was 0.63 eV, or 56% of the measured shifts' mean size (59% in HSE06 and 52% in PBEsol). Of the 34 that were measured at 0.3 eV or more, it gave 33 the right sign and 1 almost no shift, but it gave the smaller shift of Si–H in silicon the wrong sign. All are lines of O, C, Si, Ge or As, so no metal's line was checked, and none was measured at a lone defect in a bulk crystal. They are of the same bond at a surface, at an interface or in a film, where its strain, screening and charge differ. Our shift was too large in 13 of the 14 where our defect was charged (mostly O–H), and too small in 15 of the 22 where it was neutral. On 6 shifts between two forms of a guest, mostly in heavily doped or implanted samples, r²SCAN's mean miss was 2.55 eV (89%), with every sign right. Most of that miss is from two shifts in SiO₂ between forms of opposite charge, which it made about 2.5 times too large.", "known_error": "In our tests in r²SCAN, a cell about twice as large moved 35 shifts at 16 charged defects by a mean 0.02 eV (1.5% of their mean size) and at most 0.08, and 12 shifts at 6 neutral ones by a mean 0.04 eV (6%) and at most 0.15, at a deep defect in silicon. A cutoff of 600 eV with harder PAW files for the light elements moved 20 shifts by a mean 0.01 eV (0.7%). Like atoms' core levels in the perfect cells differ by up to 0.04 eV, and mostly by under 0.01, so a shift of under 0.1 eV means little. Searching 61 defects again, with three times the random moves, found a lower state at 7 of their 183 stable charges (4%).", "lines": [{"line": "F 1s", "atom": "F1", "which": "the defect's own F", "neighbours_in_r²SCAN": "1 Ti at 2.14 Å, 2 Zr at 2.21 to 2.30 Å and 5 O at 2.48 to 2.75 Å", "Bader_charge_in_r²SCAN_e": -0.79, "against": "the line of F_O(+1) in the same crystal", "shift_eV": {"r²SCAN": -0.48, "HSE06": -0.47, "PBEsol": -0.47}, "agreement_between_methods": "The three methods agree on the sign. They span 0.01 eV, or 2% of their mean size.", "parts_in_r²SCAN_eV": {"initial_state": -0.36, "screening": -0.12}, "alignment_and_images_included_in_r²SCAN_eV": -0.06, "reference_sites_in_r²SCAN": [{"neighbours": "3 Zr at 2.17 to 2.30 Å and 6 O at 2.50 to 2.80 Å", "Bader_charge_e": -0.8}]}, {"line": "Ti 2p", "atom": "Ti2", "which": "the defect's own Ti", "neighbours_in_r²SCAN": "6 O at 1.88 to 2.29 Å and 1 F at 2.14 Å", "Bader_charge_in_r²SCAN_e": 2.32, "against": "the line of Ti_Zr(0) in the same crystal", "shift_eV": {"r²SCAN": 0.34, "HSE06": 0.35, "PBEsol": 0.33}, "agreement_between_methods": "The three methods agree on the sign. They span 0.02 eV, or 6% of their mean size.", "parts_in_r²SCAN_eV": {"initial_state": 0.32, "screening": 0.02}, "alignment_and_images_included_in_r²SCAN_eV": 0.15, "reference_sites_in_r²SCAN": [{"neighbours": "7 O at 1.88 to 2.33 Å", "Bader_charge_e": 2.31}]}, {"line": "O 1s", "atom": "O3", "which": "the O whose bonds the defect changes most, or one of several such, which is on or near a site of its own, 1.9 Å from the nearest part of the defect", "neighbours_in_r²SCAN": "1 Ti at 1.88 Å and 2 Zr at 2.17 to 2.21 Å", "Bader_charge_in_r²SCAN_e": -1.21, "against": "the line of O on the same kind of site in the perfect crystal", "shift_eV": {"r²SCAN": 0.33, "HSE06": 0.36, "PBEsol": 0.31}, "shift_from_the_mean_line_of_all_its_sites_eV": {"r²SCAN": 0.11, "HSE06": 0.12, "PBEsol": 0.09}, "agreement_between_methods": "The three methods agree on the sign. They span 0.05 eV, or 15% of their mean size.", "parts_in_r²SCAN_eV": {"initial_state": 0.58, "screening": -0.25}, "alignment_and_images_included_in_r²SCAN_eV": 0.1, "reference_sites_in_r²SCAN": [{"share": 0.5, "neighbours": "4 Zr at 2.15 to 2.27 Å", "Bader_charge_e": -1.36, "shift_from_the_mean_eV": 0.22}, {"is_this_atom's": true, "share": 0.5, "neighbours": "3 Zr at 2.05 to 2.16 Å", "Bader_charge_e": -1.3, "shift_from_the_mean_eV": -0.22}]}], "structure_in_r²SCAN": {"shape": "One F lies on a 3-fold site of O, with 1 Ti at 2.14 Å, 2 Zr at 2.21 to 2.30 Å and 7 O at 2.48 to 2.80 Å. One Ti lies on a 7-fold site of Zr, with 6 O at 1.88 to 2.29 Å and 1 F at 2.14 Å. Those two atoms are 2.14 Å apart. The site of O that holds F is of kind 2 of 2, which has 3 Zr at 2.05 to 2.16 Å in the perfect crystal.", "largest_force_eV_per_Å": 0.03, "triplet_above_the_closed_shell_at_this_structure_and_k_point_eV": 3.7, "nearest_and_most_shifted_atoms": {"columns": "atom, x, y and z (Å from the defect's middle), Bader charge (e), and initial-state shift (eV; F 1s, O 1s, Ti 2p and Zr 3d) from its own site in the perfect crystal, or for one of the defect's own atoms from its reference", "rows": ["F1 0.863 0.618 0.139 -0.79 -0.36", "Ti2 -0.863 -0.618 -0.138 +2.32 +0.32", "O3 0.382 -1.858 -0.803 -1.21 +0.58", "O4 -2.282 -1.579 0.804 -1.29 +0.47", "O5 -1.379 0.869 -1.430 -1.30 +0.24", "O6 -0.014 -1.122 1.678 -1.25 +0.31", "O7 -1.908 -1.569 -1.725 -1.31 +0.27", "Zr8 2.223 2.201 -0.580 +2.68 +0.44", "O9 -1.827 1.040 1.117 -1.33 +0.05", "Zr10 1.725 -0.100 2.143 +2.67 +0.36", "O11 3.172 1.072 1.080 -1.36 +0.34", "O12 1.404 1.428 -2.398 -1.30 +0.19", "O13 0.459 3.203 -0.806 -1.30 +0.22", "O14 0.546 1.429 2.797 -1.30 +0.18", "O15 2.799 -1.595 0.874 -1.36 +0.22", "Zr16 -3.009 -3.124 -0.533 +2.66 +0.07", "Zr17 2.147 -3.087 -0.513 +2.67 +0.30", "O18 3.254 3.663 -1.758 -1.35 +0.33"]}, "references": {"F_O(+1)": "One F lies on a 3-fold site of O, with 3 Zr at 2.17 to 2.30 Å and 6 O at 2.50 to 2.80 Å. The site of O that holds F is of kind 2 of 2, which has 3 Zr at 2.05 to 2.16 Å in the perfect crystal.", "Ti_Zr(0)": "One Ti lies on a 7-fold site of Zr, with 7 O at 1.88 to 2.33 Å."}, "primitive_cell_Å": ["5.1534 0.0000 -0.0098", "0.0000 5.2249 0.0000", "-0.8617 0.0000 5.2606"], "supercell_matrix": [[-1, -2, -1], [1, -2, 1], [-2, 1, 1]], "nearest_image_Å": 12.5}, "run_times": ["r²SCAN relaxation in VASP, with core levels and a triplet's single point, 3 runs (144 atoms): 815 to 872 s each on 16 vCPUs (AMD EPYC).", "r²SCAN relaxation of the perfect cell in VASP, with core levels and Bader charges (144 atoms): 405 s on 16 vCPUs (AMD EPYC).", "r²SCAN single point in VASP, and its Bader charges in critic2, 4 runs (144 atoms): 231 to 343 s each on 16 vCPUs (AMD EPYC).", "r²SCAN single points without a core hole and with each, in VASP, from a semilocal warm-up, 4 runs (144 atoms): 260 to 1,216 s each on 16 vCPUs (AMD EPYC).", "HSE06 single point without a core hole, in VASP, from a semilocal warm-up, 4 runs (144 atoms): 667 to 1,397 s each on 16 vCPUs (AMD EPYC, Intel Xeon).", "HSE06 single point with a core hole, in VASP, from a semilocal warm-up, 7 runs (144 atoms): 846 to 12,364 s each on 16 vCPUs (AMD EPYC, Intel Xeon).", "PBEsol single points without a core hole and with each, in VASP, from a semilocal warm-up, 4 runs (144 atoms): 249 to 622 s each on 16 vCPUs (AMD EPYC, Intel Xeon).", "PBEsol single point without a core hole, in VASP, from a semilocal warm-up (144 atoms): 140 s on 16 vCPUs (AMD EPYC)."]}